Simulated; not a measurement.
{"formula": "HfP", "space_group": "P6_3/mmc", "property": "optical response and colour of a metal", "method": {"name": "r²SCAN", "program": "dft", "known_error": "In our tests on 21 metals, its reflectance near 633 nm missed the measured one by 4 percentage points in the median, but by 19 to 28 in copper, TiN and AuAl₂, and in an earlier test by 38 in VN."}, "notes": ["The spectrum is that of independent particles, without local fields or spin–orbit coupling. The free electrons' damping isn't calculated, but taken as 0.1 eV. The transitions between bands are smeared by 0.1 eV, and their lifetimes, which would smooth peaks and dips, are left out.", "A reflectance is a flat surface's at normal incidence, and the colour is that of its mirror reflection in daylight. They and ε are means over polarisations. The film is free-standing and has that mean ε, and the sunlight is AM1.5G. The sphere is far smaller than the wavelength, and a value for a range is a mean over photon energy.", "The lowest plasmon is taken as the first energy at which ε₁ rises through zero with an ε₂ under 2, or under 5 if that zero is sharp. The strongest peak of energy loss can lie far higher. Over 8 eV ε₁ often grazes zero, so the plasmon can be many eV wide, and another zero could have counted. Its energy hasn't been tested against measurement."], "values": {"unscreened_plasma_energy_of_free_electrons_eV": 3.37, "least_unscreened_plasma_energy_over_polarisations_eV": 2.57, "polarisation_of_plasmon_and_onset": "across c", "lowest_plasmon_eV": 19.93, "interband_onset_eV": null, "reflectance_percent": {"450 nm": 43, "550 nm": 52, "633 nm": 54, "650 nm": 55}, "permittivity_at_633_nm": {"ε1": -1.9, "ε2": 20}, "interband_ε2": {"0.5 eV": 47, "0.75 eV": 38, "1 eV": 33, "1.25 eV": 30, "1.5 eV": 28, "2 eV": 20, "3 eV": 8.8, "5 eV": 11}, "plasmonic_quality_−ε1/ε2_at_633_nm": 0.09, "colour_CIELAB": {"L*": 77, "a*": -3, "b*": 9, "C*": 10}, "sunlight_absorbed_by_an_opaque_piece_percent": 44, "daylight_through_a_10_nm_film_percent": 26, "width_of_hyperbolic_range_eV": 0.0, "absorption_of_a_small_sphere_in_water_um2_per_um3": {"400 to 700 nm": 18, "700 to 1350 nm": 4.9}, "mean_interband_ε2_from_800_to_2500_nm": 34}, "structure": {"cell": {"a": 3.665, "c": 12.349}, "sites": [["Hf", "4f", "1/3", "2/3", 0.6162], ["P", "2a", 0, 0, 0], ["P", "2c", "1/3", "2/3", 0.25]], "relaxed_in": "r²SCAN", "starting_structure": "a calculated one from the Materials Project"}, "ground_state": {"method": "r²SCAN", "program": "dft", "energy_above_hull_meV_per_atom": 0, "magnetic_order": "none"}, "notes_on_the_results": {"notes": ["The free electrons' plasma energy is 3.37 eV (3.7 across c and 2.6 along c). The plasmon is given for light polarised across c, where the crystal conducts best. That polarisation's ε₁ first rises through zero at 2.07 eV, but with an ε₂ of 13 that is too damped to count as a plasmon. The lowest zero that is sharp, or has little loss, is the plasmon at 19.93 eV.", "Up to 8 eV, the mean ε₂ of the transitions between bands has a local peak of 12 at 3.9 eV. For light polarised across c, the ε₂ of the transitions between bands is already over 1 at 0.3 eV, the lowest energy that is looked at, so no onset is given. A clear window, in which it stays under 1 just above the plasmon, is looked for only where the plasmon lies under 5 eV.", "At 633 nm, by axis, ε is −1.5 + 13i across c and −2.7 + 35i along c. Depending on the polarisation, it reflects 49% across c and 64% along c, a contrast of 15 points.", "The absorption of a small sphere of it in water has no strong, clear peak between 0.5 and 5 eV, but rises to 42 μm² per μm³ by 5 eV. The sphere's plasmon needs ε₁ near −3.5 and a small ε₂.", "From 0.42 eV to 1.87 eV, ε₁ is negative for one polarisation and positive for another, and that is the widest of several such stretches. But to count as hyperbolic it has to be larger in size than ε₂ in both, and no such range is 0.05 eV wide. Within that stretch it comes nearest at 1.65 eV, where ε is −8.2 + 19i across c and 16 + 37i along c."]}, "run_times": {"this_property": ["r²SCAN single point with independent-particle optics (8 atoms, 576 k-points, 63 empty bands): 13 min on 4 vCPUs (AMD EPYC)."]}}